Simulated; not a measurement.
{"formula": "Ba2Mg3AuSn4", "space_group": "P-4m2", "property": "Mössbauer parameters", "of": {"nucleus": "119Sn"}, "method": {"name": "r²SCAN", "program": "dft", "known_error": "In our tests its isomer shifts missed 27 measured ones by 0.12 mm/s on average, and its splittings were typically a quarter off, and too large for tin(II)."}, "notes": ["The parameters are for atoms at rest. Velocities are for the γ ray of 23.87 keV. The splitting has the sign of eQVzz, for the excited level's tabulated quadrupole moment Q of −132 mb (Stone, IAEA, INDC(NDS)-0833, 2021). A site's number counts its element's sites in the structure's order.", "The isomer shift is against CaSnO₃ or SnO₂, from the density at the nucleus by a straight line that is fitted to the measured shifts of 27 sites. How well it ranks similar crystals hasn't been tested.", "Spin–orbit coupling is left out, which can move the gradients at and beside Au and Sn. In our tests it moved some heavy elements' by next to nothing, and Bi's in Bi₂Se₃ by over half."], "structure": {"cell": {"a": 4.845, "c": 12.045}, "sites": [["Ba", "2g", 0, 0.5, 0.2407], ["Mg", "1a", 0, 0, 0], ["Mg", "2g", 0, 0.5, 0.637], ["Au", "1b", 0.5, 0.5, 0], ["Sn", "1c", 0.5, 0.5, 0.5], ["Sn", "1d", 0, 0, 0.5], ["Sn", "2g", 0, 0.5, 0.8717]], "relaxed_in": "r²SCAN", "starting_structure": "a calculated one from the Alexandria database"}, "values": {"sites": {"Sn1": {"isomer_shift_mm_per_s": 2.26, "quadrupole_splitting_mm_per_s": 1.85, "Vzz_1e21_V_per_m2": -22.3, "asymmetry": 0, "Vzz_axis": "along c"}, "Sn2": {"isomer_shift_mm_per_s": 2.25, "quadrupole_splitting_mm_per_s": 1.92, "Vzz_1e21_V_per_m2": -23.1, "asymmetry": 0, "Vzz_axis": "along c"}, "Sn3": {"isomer_shift_mm_per_s": 1.87, "quadrupole_splitting_mm_per_s": -0.86, "Vzz_1e21_V_per_m2": 9.65, "asymmetry": 0.69, "Vzz_axis": "at right angles to c"}}, "mean_isomer_shift_mm_per_s": 2.06}, "ground_state": {"method": "r²SCAN", "program": "dft", "energy_above_hull_meV_per_atom": 84, "magnetic_order": "none"}, "notes_on_the_results": {"notes": ["By Löwdin's projections, Sn1's valence shell holds 1.64 s and 3.25 p electrons, of which the p orbital along the axis of Vzz holds 1.34 electrons, and the two across it 0.96 each on average; Sn2's valence shell holds 1.64 s and 3.25 p electrons, of which the p orbital along the axis of Vzz holds 1.34 electrons, and the two across it 0.95 each on average; Sn3's valence shell holds 1.53 s and 3.59 p electrons, of which the p orbital along the axis of Vzz holds 1.08 electrons, and the two across it 1.25 each on average. These counts move charge from anions to cations, so they compare only between sites with like neighbours, and to about 0.03 electron. In our tests such counts followed large changes of a gradient, but not always those of about 10%. In a few test crystals an s electron was worth about +3.6 mm/s of shift, and a p electron −0.4."]}, "run_times": {"this_property": ["r²SCAN single point with electric field gradients, 2 runs (10 atoms): 16 s (726 k-points) and 24 s (1,440 k-points) on 16 vCPUs (AMD EPYC).", "r²SCAN single point (10 atoms, 294 k-points): 37 s on 4 vCPUs (AMD EPYC).", "Together these used 13 vCPU-minutes."]}}